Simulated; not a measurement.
{"material": "Ba(110) on PdCoO₂(01−12) (delafossite structure)", "family": "metal films on ceramics with which they would react", "design": {"metal": "Ba(110)", "substrate": "PdCoO2(01-12)"}, "interface": "Ba(110) on PdCoO₂(01−12) (delafossite structure)", "metal_structure": "bcc", "model": "A clean film on a clean face, at 0 K. It is strained to a common cell with at least six of its atoms to a layer, and never to a smaller one or a multiple of that, even where the two lattices match, so it usually meets the face at many different sites. The work of adhesion is the work to part them, or twice the metal's surface energy if that is less. The contact angle follows from it by the Young–Dupré equation.", "method": "r²SCAN+rVV10 with PAW at 450 eV, in the DFT code. The learned potential PET-MAD searched for the face's reconstruction and the film's placing, and DFT relaxed the lowest that it found, with the ceramic's lower half held and the film's outer layers rigid. There is no dipole correction. Each material's crystal and surface energy, and an insulator's band edges, were calculated once beforehand, and aren't among this design's timed runs.", "check_against_measurements": {"summary": "This method failed its check. On 45 pairs that would react, changes in the work of adhesion were 1.3 J/m² from those of liquid drops, mostly read at second hand, where 0.45 was allowed and predicting none gives 0.94. Under half of the large changes had the right sign. The drops' works were divided by 0.78, for temperature. A real drop lies on the products of its reaction, while this film lies on the unreacted crystal. The angle was not scored, and the height and any barrier are unchecked.", "properties": {}}, "known_limit": "There is no Hubbard U, and no spin unless the metal is a magnet, so the oxide's metal ions at the cut face may be poorly described.", "caution": "Some of these results are doubtful; see the notes after them.", "work_of_adhesion_J_per_m2": 0.8, "work_to_part_J_per_m2": 2.25, "work_to_part_before_sides_relax_J_per_m2": 2.72, "work_to_part_by_PET_MAD_J_per_m2": 2.03, "given_back_as_sides_relax_J_per_m2": {"film": 0.17, "ceramic": 0.3}, "contact_angle_degrees": 0, "metal_surface_energy_J_per_m2": 0.4, "ceramic_surface_energy_mean_of_both_faces_J_per_m2": 1.72, "first_layer_above_highest_ceramic_atom_angstrom": 1.6, "first_layer_to_nearest_ceramic_atom": {"Ba–O": {"least_angstrom": 2.36, "mean_angstrom": 2.58, "film_atoms": 6, "film_atoms_near_the_least": 4, "near_means_within_angstrom": 0.35}, "Ba–Co": {"least_angstrom": 2.65, "mean_angstrom": 3.09, "film_atoms": 6, "film_atoms_near_the_least": 2, "near_means_within_angstrom": 0.35}, "Ba–Pd": {"least_angstrom": 2.88, "mean_angstrom": 3.12, "film_atoms": 6, "film_atoms_near_the_least": 4, "near_means_within_angstrom": 0.35}}, "in_the_top_angstrom_of_a_cell_of_the_bare_face": "2 O, 1 Co and 1 Pd", "area_angstrom2": 103.4, "film_principal_strains": [-0.0014, -0.0271], "angle_as_laid_between_film_shortest_in_plane_bond_and_face_shortest_repeat_degrees": 0.0, "k_mesh": [3, 2, 1], "crystals": ["PdCoO₂ is indexed in R-3m, with a = 2.814 Å, c = 17.721 Å, as DFT relaxed it. It started from the Materials Project's entry mp-18919, which PET-MAD relaxed first."], "structure_relaxed_by_PET_MAD": {"cell_angstrom": [[8.441, 0.0, 0.0], [0.0, 12.253, 0.0], [0.0, 0.0, 32.046]], "elements": ["O", "O", "O", "O", "O", "O", "Co", "Co", "Co", "Co", "Co", "Co", "Pd", "Pd", "Pd", "Pd", "Pd", "Pd", "O", "O", "O", "O", "O", "O", "O", "O", "O", "O", "O", "O", "Co", "Co", "Co", "Co", "Co", "Co", "Pd", "Pd", "Pd", "Pd", "Pd", "Pd", "O", "O", "O", "O", "O", "O", "O", "O", "O", "O", "O", "O", "Co", "Co", "Co", "Co", "Co", "Co", "Pd", "Pd", "Pd", "Pd", "Pd", "Pd", "O", "O", "O", "O", "O", "O", "O", "O", "O", "O", "O", "O", "Co", "Co", "Co", "Co", "Co", "Co", "Pd", "Pd", "Pd", "Pd", "Pd", "Pd", "O", "O", "O", "O", "O", "O", "Ba", "Ba", "Ba", "Ba", "Ba", "Ba", "Ba", "Ba", "Ba", "Ba", "Ba", "Ba", "Ba", "Ba", "Ba", "Ba", "Ba", "Ba", "Ba", "Ba", "Ba", "Ba", "Ba", "Ba"], "positions_angstrom": [[8.441, 3.186, 5.5], [8.441, 9.313, 5.5], [2.814, 3.186, 5.5], [2.814, 9.313, 5.5], [5.627, 3.186, 5.5], [5.627, 9.313, 5.5], [1.406, 4.24, 6.032], [1.406, 10.366, 6.032], [4.22, 4.24, 6.032], [4.22, 10.366, 6.032], [7.034, 4.24, 6.032], [7.034, 10.366, 6.032], [8.44, 1.305, 6.061], [8.44, 7.431, 6.061], [2.813, 1.305, 6.061], [2.813, 7.431, 6.061], [5.627, 1.305, 6.061], [5.627, 7.431, 6.061], [8.441, 5.458, 6.496], [8.441, 11.585, 6.496], [2.813, 5.458, 6.496], [2.813, 11.585, 6.496], [5.627, 5.458, 6.496], [5.627, 11.585, 6.496], [1.407, 3.857, 7.834], [1.407, 9.984, 7.834], [4.22, 3.857, 7.834], [4.22, 9.984, 7.834], [7.034, 3.857, 7.834], [7.034, 9.984, 7.834], [8.441, 5.002, 8.335], [8.441, 11.128, 8.335], [2.814, 5.002, 8.335], [2.814, 11.128, 8.335], [5.627, 5.002, 8.335], [5.627, 11.128, 8.335], [1.406, 1.936, 8.358], [1.406, 8.062, 8.358], [4.22, 1.936, 8.358], [4.22, 8.062, 8.358], [7.034, 1.936, 8.358], [7.034, 8.062, 8.358], [1.407, 0.016, 8.875], [1.407, 6.143, 8.875], [4.22, 0.016, 8.875], [4.22, 6.143, 8.875], [7.034, 0.016, 8.875], [7.034, 6.143, 8.875], [-0.001, 4.526, 10.173], [0.006, 10.654, 10.19], [2.813, 4.527, 10.169], [2.809, 10.654, 10.189], [5.628, 4.539, 10.166], [5.63, 10.656, 10.179], [1.404, 5.658, 10.71], [1.405, 11.789, 10.746], [4.214, 5.675, 10.697], [4.213, 11.795, 10.711], [7.038, 5.67, 10.701], [7.044, 11.796, 10.716], [8.452, 2.586, 10.696], [8.453, 8.723, 10.715], [2.797, 2.582, 10.675], [2.805, 8.725, 10.711], [5.637, 2.594, 10.629], [5.63, 8.737, 10.713], [8.448, 0.678, 11.257], [8.449, 6.801, 11.242], [2.805, 0.676, 11.246], [2.802, 6.804, 11.236], [5.63, 0.687, 11.151], [5.628, 6.812, 11.233], [1.408, 5.159, 12.563], [1.407, 11.324, 12.692], [4.217, 5.208, 12.524], [4.231, 11.359, 12.603], [7.031, 5.196, 12.537], [7.034, 11.36, 12.616], [8.423, 0.26, 13.203], [8.451, 6.29, 13.1], [2.834, 0.259, 13.174], [2.798, 6.299, 13.096], [5.633, 0.329, 13.024], [5.627, 6.35, 13.043], [1.428, 3.219, 13.134], [1.405, 9.258, 13.203], [4.243, 3.252, 12.934], [4.21, 9.362, 13.108], [6.978, 3.248, 13.019], [7.05, 9.358, 13.115], [1.435, 1.282, 14.042], [1.404, 7.297, 13.937], [4.257, 1.335, 13.724], [4.233, 7.407, 13.665], [6.985, 1.324, 13.805], [7.02, 7.401, 13.676], [7.908, 7.395, 15.882], [11.774, 7.401, 15.868], [9.879, 11.197, 15.431], [8.121, 14.937, 15.572], [5.665, 11.093, 15.309], [12.042, 15.06, 15.586], [5.961, 4.695, 19.309], [10.175, 4.722, 19.418], [9.22, 8.917, 19.6], [7.608, 12.826, 19.433], [13.46, 8.873, 19.517], [11.851, 12.821, 19.438], [7.532, 6.834, 23.004], [11.753, 6.834, 23.004], [10.346, 10.918, 23.004], [8.939, 15.003, 23.004], [6.126, 10.918, 23.004], [13.16, 15.003, 23.004], [6.126, 4.792, 26.546], [10.346, 4.792, 26.546], [8.939, 8.876, 26.546], [7.532, 12.96, 26.546], [13.16, 8.876, 26.546], [11.753, 12.96, 26.546]]}, "structure_relaxed_by_DFT": {"cell_angstrom": [[8.441, 0.0, 0.0], [0.0, 12.253, 0.0], [0.0, 0.0, 32.046]], "elements": ["O", "O", "O", "O", "O", "O", "Co", "Co", "Co", "Co", "Co", "Co", "Pd", "Pd", "Pd", "Pd", "Pd", "Pd", "O", "O", "O", "O", "O", "O", "O", "O", "O", "O", "O", "O", "Co", "Co", "Co", "Co", "Co", "Co", "Pd", "Pd", "Pd", "Pd", "Pd", "Pd", "O", "O", "O", "O", "O", "O", "O", "O", "O", "O", "O", "O", "Co", "Co", "Co", "Co", "Co", "Co", "Pd", "Pd", "Pd", "Pd", "Pd", "Pd", "O", "O", "O", "O", "O", "O", "O", "O", "O", "O", "O", "O", "Co", "Co", "Co", "Co", "Co", "Co", "Pd", "Pd", "Pd", "Pd", "Pd", "Pd", "O", "O", "O", "O", "O", "O", "Ba", "Ba", "Ba", "Ba", "Ba", "Ba", "Ba", "Ba", "Ba", "Ba", "Ba", "Ba", "Ba", "Ba", "Ba", "Ba", "Ba", "Ba", "Ba", "Ba", "Ba", "Ba", "Ba", "Ba"], "positions_angstrom": [[8.441, 3.186, 5.5], [8.441, 9.313, 5.5], [2.814, 3.186, 5.5], [2.814, 9.313, 5.5], [5.627, 3.186, 5.5], [5.627, 9.313, 5.5], [1.406, 4.24, 6.032], [1.406, 10.366, 6.032], [4.22, 4.24, 6.032], [4.22, 10.366, 6.032], [7.034, 4.24, 6.032], [7.034, 10.366, 6.032], [8.44, 1.305, 6.061], [8.44, 7.431, 6.061], [2.813, 1.305, 6.061], [2.813, 7.431, 6.061], [5.627, 1.305, 6.061], [5.627, 7.431, 6.061], [8.441, 5.458, 6.496], [8.441, 11.585, 6.496], [2.813, 5.458, 6.496], [2.813, 11.585, 6.496], [5.627, 5.458, 6.496], [5.627, 11.585, 6.496], [1.407, 3.857, 7.834], [1.407, 9.984, 7.834], [4.22, 3.857, 7.834], [4.22, 9.984, 7.834], [7.034, 3.857, 7.834], [7.034, 9.984, 7.834], [8.441, 5.002, 8.335], [8.441, 11.128, 8.335], [2.814, 5.002, 8.335], [2.814, 11.128, 8.335], [5.627, 5.002, 8.335], [5.627, 11.128, 8.335], [1.406, 1.936, 8.358], [1.406, 8.062, 8.358], [4.22, 1.936, 8.358], [4.22, 8.062, 8.358], [7.034, 1.936, 8.358], [7.034, 8.062, 8.358], [1.407, 0.016, 8.875], [1.407, 6.143, 8.875], [4.22, 0.016, 8.875], [4.22, 6.143, 8.875], [7.034, 0.016, 8.875], [7.034, 6.143, 8.875], [0.003, 4.514, 10.167], [0.009, 10.648, 10.188], [2.811, 4.515, 10.166], [2.808, 10.648, 10.188], [5.627, 4.524, 10.16], [5.63, 10.649, 10.18], [1.407, 5.654, 10.697], [1.409, 11.787, 10.748], [4.214, 5.665, 10.685], [4.212, 11.789, 10.716], [7.039, 5.662, 10.686], [7.048, 11.789, 10.717], [8.456, 2.575, 10.686], [8.452, 8.715, 10.697], [2.801, 2.575, 10.682], [2.804, 8.716, 10.697], [5.631, 2.58, 10.631], [5.628, 8.724, 10.702], [8.454, 0.678, 11.25], [8.449, 6.8, 11.225], [2.806, 0.677, 11.246], [2.805, 6.803, 11.223], [5.631, 0.679, 11.164], [5.627, 6.8, 11.209], [1.408, 5.133, 12.52], [1.412, 11.3, 12.665], [4.218, 5.169, 12.484], [4.224, 11.321, 12.585], [7.032, 5.163, 12.486], [7.045, 11.323, 12.589], [8.43, 0.234, 13.196], [8.451, 6.24, 13.072], [2.841, 0.234, 13.185], [2.8, 6.243, 13.074], [5.634, 0.29, 13.025], [5.625, 6.298, 13.018], [1.418, 3.23, 13.135], [1.406, 9.235, 13.18], [4.253, 3.243, 12.961], [4.207, 9.321, 13.081], [7.005, 3.239, 12.977], [7.052, 9.32, 13.074], [1.426, 1.312, 13.989], [1.398, 7.273, 13.89], [4.269, 1.329, 13.694], [4.242, 7.368, 13.638], [6.996, 1.324, 13.719], [7.014, 7.367, 13.626], [7.864, 7.431, 15.827], [11.716, 7.418, 15.807], [9.886, 11.157, 15.418], [8.024, 14.844, 15.612], [5.671, 11.079, 15.233], [11.83, 14.855, 15.632], [5.975, 4.77, 19.344], [10.202, 4.777, 19.498], [9.094, 8.953, 19.625], [7.513, 12.9, 19.472], [13.338, 8.947, 19.494], [11.744, 12.892, 19.504], [7.555, 6.83, 23.053], [11.775, 6.83, 23.053], [10.368, 10.914, 23.053], [8.962, 14.998, 23.053], [6.148, 10.914, 23.053], [13.182, 14.998, 23.053], [6.148, 4.787, 26.595], [10.368, 4.787, 26.595], [8.962, 8.872, 26.595], [7.555, 12.956, 26.595], [13.182, 8.872, 26.595], [11.775, 12.956, 26.595]]}, "work_of_adhesion_is_capped": "The calculated work to part is larger than the metal's own work of cohesion, so the work of adhesion is the latter. The work to part is the interface's, and a margin of under about 0.1 J/m² doesn't settle which would break first.", "notes_on_the_results": {"warnings": ["The first layer's atoms have moved sideways against one another by 0.6 Å in rms, so that layer has turned or rearranged under the rest of the film, and the results are for that structure. In PET-MAD this placing takes 2.03 J/m² to part, against a median of 2.02 for all 16.", "The ceramic's top, from which the height is taken, is at its highest O, and 0.44 Å above the bare face's. Of the atoms in its outer 1 Å, 5 of 9 O have risen by 0.12 to 0.44 Å, 2 of 6 Co have risen by 0.17 to 0.19 Å and 2 of 6 Pd have risen by 0.15 to 0.20 Å. The rest have kept their heights within 0.1 Å.", "By PET-MAD's energies of known phases, these two would react, by 1.13 eV an atom. This is their contact before any new phase has grown."]}, "run_times": ["search of a film's placings with PET-MAD (120 atoms): 76 s on 16 vCPUs (Intel Xeon).", "r²SCAN+rVV10 relaxation of a slab, 5 runs (24 to 120 atoms): 39 to 526 s each on 16 vCPUs (AMD EPYC, Intel Xeon)."]}